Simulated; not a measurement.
{"formula": "AgFe2S3", "space_group": "Cmce", "property": "refractive index and optical absorption", "method": {"name": "r²SCAN by independent particles, moved to HSE06's gap, without excitons, local fields, phonons or spin–orbit coupling", "program": "dft", "known_error": "We have no test on magnets, and in our tests on 54 other crystals with direct gaps over 1.2 eV, it missed the refractive index measured below the gap by 3% on average."}, "notes": ["HSE06 can open a false gap in a magnetic chalcogenide, pnictide or intermetallic compound of V, Cr, Fe, Co or Ni that is really a metal, or make a real gap far too wide: in one of our tests three times the measured one.", "The onsets share the error of HSE06's gap. In our tests on 44 magnetic insulators of 3d metals, HSE06 missed the measured gap, mostly an edge of absorption, by 0.7 eV on average, and was usually too wide.", "Coordinates of k are in the reciprocal axes of the conventional cell.", "The remaining notes are on the crystal's structure and ground state.", "A real form can lie above another if it is made at high pressure or temperature. DFT can also misrank two forms, as r²SCAN puts rutile above anatase, and hcp Co above bcc.", "r²SCAN's large moments can open a gap in a chalcogenide or pnictide of Fe, Co or Ni that is really a metal, as FeSe is, though a real gap may also be over twice as wide.", "r²SCAN can choose the wrong magnetic order, or give one to a crystal that really has none."], "caution": "Some of these results are doubtful; see the notes after them.", "values": {"refractive_index_at_long_wavelengths": 2.78, "electronic_permittivity": 7.75, "refractive_index_at_589_nm": 3.26, "refractive_index_at_589_nm_by_polarisation": {"along a": 3.41, "along b": 3.33, "along c": 3.03}, "birefringence_at_long_wavelengths": 0.238, "birefringence_at_589_nm": 0.381, "abbe_number": null, "onset_of_direct_absorption_at_1_per_μm_eV": 2.36, "onset_above_band_gap_eV": 0.15, "onset_of_direct_absorption_at_10_per_μm_eV": 2.55, "direct_absorption_at_589_nm_per_μm": 0, "efficiency_of_an_ideal_solar_cell_0.5_μm_thick_by_direct_absorption_percent": 14.4}, "structure": {"cell": {"a": 11.589, "b": 6.589, "c": 12.943}, "sites": [["Ag", "8f", 0, 0.1451, 0.1956], ["Fe", "16g", 0.1648, 0.1592, 0.4372], ["S", "8f", 0, 0.2082, 0.876], ["S", "16g", 0.1768, 0.172, 0.6144]], "relaxed_in": "r²SCAN", "starting_structure": "a measured one from the Crystallography Open Database"}, "ground_state": {"method": "r²SCAN", "program": "dft", "energy_above_hull_meV_per_atom": 6, "magnetic_order": "antiferromagnetic"}, "notes_on_the_results": {"notes": ["Every transition is moved up by 1.27 eV, which makes the least direct gap 2.21 eV, as in HSE06. That is also its band gap.", "The transition across r²SCAN's least direct gap, at the zone-boundary point k = (1, 0, 0), is forbidden or nearly so: its Kane energy 2|p|²/m is under 0.01 eV. The first transition at that point whose mean Kane energy is 1 eV or more lies 1.32 eV higher.", "Some polarisation reaches 1 per μm at 2.34 eV, and at 2.44 eV all of them do, a spread of 0.10 eV. By axis, it is first reached at 2.34 eV along a, 2.44 eV along b and 2.38 eV along c.", "Up to 9 eV, the mean ε₂, smoothed, has peaks of 10 at 3.0 eV and 13 at 3.5 eV.", "The mean index rises by 0.6995 from 656 to 486 nm, for an Abbe number of 3.2, which doesn't count, since the crystal absorbs at or near those wavelengths.", "Sunlight (AM1.5G) offers 10.4 mA/cm² above the band gap of 2.21 eV, of which a film 500 nm thick on a mirror, with no reflection at its front, absorbs 8.2. With only the radiative loss of a perfect absorber with that gap, a film's efficiency would be 14.4%. That is as uncertain as the absorption near the edge.", "The shift exceeds the gap that it corrects, so the strength of the absorption near the edge is uncertain. Where that absorption is strong, the index is uncertain too, even at long wavelengths. In a magnet one shift for all transitions is crude, and those within an ion's own shell, which colour many such crystals, are missing.", "The remaining notes are on the crystal's structure and ground state.", "The crystal lies 6 meV per atom above another structure of this formula, a measured one (COD 9013697) in space group P2_1/c."]}, "run_times": {"this_property": ["HSE06 single point with band energies (24 atoms, 24 k-points, bands at 4 k-points, spin-polarised): 2.1 min on 32 vCPUs (AMD EPYC).", "r²SCAN single point with independent-particle optics, 2 runs (24 atoms, 108 k-points, spin-polarised): 2.3 min (1 k-point for the optics, 74 empty bands) and 26 min (135 empty bands) on 16 vCPUs (AMD EPYC).", "Together these used 8.7 vCPU-hours."]}}